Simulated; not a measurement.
{"reaction": "ZnMe(tBu) → ZnMe + tBu", "what": "Loss of tBu from (tert-butyl)(methyl)zinc as a radical, in the gas", "ligands": {"Me": "methyl", "tBu": "tert-butyl"}, "about": "Each species is calculated as one uncharged molecule in vacuum, in its lowest form found, whatever its form in a real solid, liquid or vapour. Molecules are chosen to fill series, and some have never been made.", "series": ["Loss of tBu from MMe(tBu) as a radical, in the gas", "Loss of X from ZnMeX as a radical, in the gas", "Loss of tBu from Zn(tBu)Z as a radical, in the gas"], "method": {"program": "The DFT code, in Gaussian basis sets, with all electrons and scalar relativity (X2C).", "structures": "Shapes, conformers and spins were searched with the learned potential OrbMol-v2. The lowest few of each spin were then relaxed in PBE0-D3(BJ), which also gave the harmonic vibrations. That used x2c-TZVPPall on C and H, and the energies' basis on other atoms.", "energies": "Single points on those structures, each with a search for lower electronic states, in x2c-TZVPPall (quadruple zeta from K on) with added diffuse functions, and with no counterpoise correction. Open shells are unrestricted, and so is a singlet where that lowers it. Each species has the spin that is lowest in ωB97M-V, which is the main method. ωB97M(2) is a double hybrid.", "CCSD(T)": "On restricted Hartree–Fock orbitals, in x2c-TZVPPall, plus MP2's change on going to x2c-QZVPPall with added diffuse functions. Hf to Hg instead have cc-pwCVTZ-PP and cc-pwCVQZ-PP, with core potentials. The valence is correlated, with any shells just under it, and the rest is frozen. It isn't extrapolated to a complete basis.", "thermal_terms": "An ideal gas at 1 bar, of rigid rotors with PBE0-D3(BJ)'s unscaled harmonic vibrations. The entropy of modes under about 100 cm⁻¹ is damped by Grimme's formula. Only one conformer counts, so entropies and free energies of floppy molecules are rough. All the methods share these terms, and the spin–orbit shift.", "charges_and_bond_orders": "Intrinsic charges and spin populations come from the DFT code's own form of intrinsic atomic orbitals, and bond orders are Wiberg–Mayer indices in similar orbitals.", "spin_orbit_coupling": "Only degenerate radicals' first-order lowering is counted, from their PBE0 orbitals, or for a free atom from the DFT code's built-in PBE atom."}, "check_against_measurements": "Bonds like this one missed the check: ωB97M-V puts the first bonds of ZnEt2, CdMe2 and HgMe2 15 to 26% over their measured values, and CCSD(T) is high too. On 36 measured main-group bond enthalpies (nearly all to H, halogens or alkyls, and none of them to Ga or In), ωB97M-V is off by a mean of 10 kJ/mol (3.1%), and passes the marks that were set beforehand.", "check_of_the_search": "Of 139 random reactions that were searched again, with 2.5 times the effort and other random starts, 0 of 263 species and 2 of 32 saddles came out over 4 kJ/mol lower. The largest fall in a barrier was 41 kJ/mol (13%). The reaction enthalpies moved by a mean of 0.1 kJ/mol (0.04%). That leaves out 1 whose repeat hadn't ended.", "products_less_reactants": {"enthalpy_at_298_K_kJ_per_mol": {"ωB97M-V": 248.1, "PBE0-D3(BJ)": 229.8, "r²SCAN-D4": 222.5, "ωB97M(2)": 259.9, "CCSD(T)": 271.4}, "agreement": "The 5 values agree on its sign. They span 49 kJ/mol, or 20% of ωB97M-V's.", "its_parts_kJ_per_mol": {"ωB97M-V electronic energy": 258.1, "spin–orbit shift": 0.0, "PBE0-D3(BJ) zero-point energy": -12.3, "heating to 298 K": 2.2}, "PBE0-D3(BJ)_entropy_at_298_K_J_per_mol_K": 177, "ωB97M-V_Gibbs_energy_at_1_bar_kJ_per_mol": {"298 K": 195, "500 K": 158, "700 K": 121}, "D3(BJ)_dispersion's_part_of_PBE0's_value_kJ_per_mol": 10.0}, "the_broken_bond_in_PBE0-D3(BJ)": {"ligand": "tBu", "distances_Å": {"Zn–C": 1.963}, "bond_order": 0.5, "relaxed_force_constant_N_per_m": 202, "ligand's_intrinsic_charge_e": -0.56, "ligand's_Bader_charge_e": -0.4, "electronic_energy_to_part_the_unrelaxed_fragments_kJ_per_mol": 284, "their_relaxation_afterwards_kJ_per_mol": {"the rest": -3, "the ligand": -41}}, "ceilings_on_the_rate": {"method": "A rough ceiling, as no path was searched: the equilibrium constant, times the rate at which the two products would rejoin if every collision of hard spheres 5 Å across did so, and at most kT/h. A barrier to rejoining, a change of spin or the need to line up makes the real rate lower, perhaps by powers of ten. It's the forward rate alone, in the high-pressure limit, so a small molecule at a reactor's pressure can be far slower, and a surface far faster. The rates aren't checked against measurements, and an error of 10 kJ/mol changes one 8-fold at 300 °C. The methods share their entropies, whose error can be tenfold too, and isn't in the spread.", "200 °C": {"log10_of_the_rate_per_s": {"ωB97M-V": -8.2, "PBE0-D3(BJ)": -6.1, "r²SCAN-D4": -5.3, "ωB97M(2)": -9.5, "CCSD(T)": -10.7}, "spread_across_methods_in_powers_of_ten": 5.4, "in_ωB97M-V": {"set_by": "the products' parting", "ΔH_kJ_per_mol": 247, "log10_of_the_prefactor_of_exp(−ΔH/RT)_per_s": 19.1}}, "300 °C": {"log10_of_the_rate_per_s": {"ωB97M-V": -3.4, "PBE0-D3(BJ)": -1.7, "r²SCAN-D4": -1.0, "ωB97M(2)": -4.5, "CCSD(T)": -5.5}, "spread_across_methods_in_powers_of_ten": 4.5, "in_ωB97M-V": {"set_by": "the products' parting", "ΔH_kJ_per_mol": 245, "log10_of_the_prefactor_of_exp(−ΔH/RT)_per_s": 19.0}}, "400 °C": {"log10_of_the_rate_per_s": {"ωB97M-V": 0.0, "PBE0-D3(BJ)": 1.4, "r²SCAN-D4": 1.9, "ωB97M(2)": -1.0, "CCSD(T)": -1.8}, "spread_across_methods_in_powers_of_ten": 3.8, "in_ωB97M-V": {"set_by": "the products' parting", "ΔH_kJ_per_mol": 244, "log10_of_the_prefactor_of_exp(−ΔH/RT)_per_s": 18.9}}}, "species": [{"species": "ZnMe(tBu)", "name": "(tert-butyl)(methyl)zinc", "formula": "C5H12Zn", "spin": "singlet", "starts_relaxed": {"by the learned potential": 24, "by DFT, until clearly higher": 1}, "in_PBE0-D3(BJ)": {"bonds_to_the_centre": [{"ligand": "Me", "count": 1, "distances_Å": {"Zn–C": 1.93}, "bond_order": 0.55, "relaxed_force_constant_N_per_m": 224, "ligand's_intrinsic_charge_e": -0.58}, {"ligand": "tBu", "count": 1, "distances_Å": {"Zn–C": 1.963}, "bond_order": 0.5, "relaxed_force_constant_N_per_m": 202, "ligand's_intrinsic_charge_e": -0.56}], "angles_degrees": {"C–Zn–C": [180]}, "centre's_charge_e": {"intrinsic": 1.14, "Bader": 0.8}, "dipole_moment_D": 0.16, "highest_filled_level_eV": -6.39, "orbital_gap_eV": 6.04, "zero_point_energy_kJ_per_mol": 407.9, "entropy_at_298_K_J_per_mol_K": 390, "strongest_harmonic_infrared_bands_[cm⁻¹,km/mol]": [[588, 37], [667, 41], [2984, 209], [3065, 89], [3098, 89]], "atoms_Å": "Zn 0.000 0.000 0.000; C 0.470 0.287 1.850; H 1.554 0.336 1.978; H 0.096 -0.523 2.481; H 0.047 1.223 2.223; C -1.283 0.892 -2.406; C -0.476 -0.292 -1.882; C 0.791 -0.440 -2.721; C -1.311 -1.562 -2.016; H -0.724 1.830 -2.356; H -2.218 1.033 -1.856; H -1.552 0.732 -3.461; H 1.421 0.453 -2.682; H 0.530 -0.605 -3.777; H 1.401 -1.291 -2.405; H -0.773 -2.452 -1.677; H -2.247 -1.506 -1.453; H -1.580 -1.731 -3.070"}}, {"species": "ZnMe", "name": "methylzinc", "formula": "CH3Zn", "spin": "doublet", "⟨S²⟩_in_ωB97M-V": 0.756, "starts_relaxed": {"by the learned potential": 16, "by DFT, until clearly higher": 3}, "in_PBE0-D3(BJ)": {"bonds_to_the_centre": [{"ligand": "Me", "count": 1, "distances_Å": {"Zn–C": 2.005}, "bond_order": 0.64, "relaxed_force_constant_N_per_m": 138, "ligand's_intrinsic_charge_e": -0.57}], "centre's_charge_e": {"intrinsic": 0.57, "Bader": 0.32}, "centre's_intrinsic_spin_population": 0.57, "dipole_moment_D": 0.25, "highest_filled_level_eV": -5.12, "orbital_gap_eV": 2.98, "zero_point_energy_kJ_per_mol": 89.6, "entropy_at_298_K_J_per_mol_K": 254, "strongest_harmonic_infrared_bands_[cm⁻¹,km/mol]": [[452, 9], [1099, 5], [1432, 8], [3048, 14], [3156, 14]], "atoms_Å": "Zn 0.000 0.000 0.000; C -0.576 1.167 -1.526; H -1.552 1.592 -1.293; H -0.636 0.559 -2.429; H 0.159 1.962 -1.656"}}, {"species": "tBu", "name": "tert-butyl radical", "formula": "C4H9", "smiles": "C[C](C)C", "spin": "doublet", "⟨S²⟩_in_ωB97M-V": 0.754}], "run_times": ["search over shapes, conformers and spins, with the learned potential OrbMol-v2, 3 runs (5 to 18 atoms): 9 to 61 s each on 4 vCPUs (AMD EPYC).", "PBE0-D3(BJ) relaxations and vibrations, in the DFT code (18 atoms): 120 s on 8 vCPUs (AMD EPYC).", "single points in four functionals, with PBE0's charges and bond orders, in the DFT code (18 atoms): 106 s on 8 vCPUs (AMD EPYC).", "PBE0-D3(BJ) relaxations and vibrations, in the DFT code, 2 runs (5 to 13 atoms): 42 to 45 s each on 4 vCPUs (AMD EPYC).", "single points in four functionals, with PBE0's charges and bond orders, in the DFT code, 2 runs (5 to 13 atoms): 32 to 39 s each on 4 vCPUs (AMD EPYC).", "CCSD(T) in a triple-zeta basis, and MP2 in a quadruple-zeta one, in the DFT code (18 atoms): 271 s on 16 vCPUs (AMD EPYC).", "CCSD(T) in a triple-zeta basis, and MP2 in a quadruple-zeta one, in the DFT code (5 atoms): 20 s on 4 vCPUs (AMD EPYC).", "CCSD(T) in a triple-zeta basis, and MP2 in a quadruple-zeta one, in the DFT code (13 atoms): 83 s on 8 vCPUs (AMD EPYC).", "PBE0-D3(BJ) single points of the two unrelaxed fragments, in the DFT code (5 atoms): 7 s on 4 vCPUs (AMD EPYC)."]}